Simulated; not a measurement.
{"formula": "TaON", "space_group": "I4_1md", "property": "orbital make-up of the electronic states", "method": {"name": "r²SCAN, with Löwdin's projections of the states", "program": "our DFT code", "known_error": "In our tests on 61 crystals, our DFT code and VASP agreed within 0.05 eV on a centre and 1 point on a share nine times in ten, but another choice of orbitals often changes a share by 10 to 60% of itself, and typically moves a centre by 0.1 eV, or by 0.3 for an early metal's d and 0.7 for a metal's p."}, "notes": ["Our DFT code projects the states on free atoms' orbitals, made orthogonal by Löwdin's method, and our own script averages over energy, so counts and shares are approximate.", "A shell's centre is the mean energy of the middle 80% of its filled states, over all its element's atoms, and its marks are the means around their 10% and 90% points. Its count includes its share of the bonds, so a formally empty shell has one too.", "What a shell has below the lowest energy that is counted, as in the 2s bands of N, O and F, is left out, so its count can be short.", "Energies are from the valence-band top, and states are counted down to −12 eV. A shell may have gaps between its marks, so its centre is a mean and needn't be a level. Weight in a distant band can pull a mark far out, and the centre too.", "The shares of the highest filled and the lowest empty state are means over any states that are degenerate with them. Those within 0.3 eV can differ, since a flatter band nearby can outweigh that state.", "The rest of the states lies in shells that aren't named, such as most elements' outer s, or in no orbital, as between the atoms. Most metals' empty p shells aren't projected on, so their neighbours' counts and shares take in part of that weight.", "These states are calculated without spin–orbit coupling, which would split Ta 5d.", "The remaining notes are on the crystal's structure and ground state.", "The gap in r²SCAN is typically 20 to 30% too narrow, by our tests."], "values": {"filled_shells": {"Ta 5d": {"electrons_per_atom": 2.4, "centre_eV": -3.84, "lower_mark_eV": -5.8, "upper_mark_eV": -1.3}, "O 2p": {"electrons_per_atom": 4.9, "centre_eV": -3.71, "lower_mark_eV": -6.0, "upper_mark_eV": -1.2}, "N 2p": {"electrons_per_atom": 4.1, "centre_eV": -2.23, "lower_mark_eV": -4.7, "upper_mark_eV": -0.6}}, "shares_within_0.3_eV_of_the_valence_band_top_percent": {"N 2p": 78, "O 2p": 15, "Ta 5d": 4, "the rest": 2}, "shares_within_0.3_eV_of_the_conduction_band_bottom_percent": {"Ta 5d": 96, "O 2p": 2, "N 2p": 1}, "shares_of_the_highest_filled_state_percent": {"N 2p": 82, "O 2p": 16, "the rest": 2}, "shares_of_the_lowest_empty_state_percent": {"Ta 5d": 100}}, "structure": {"cell": {"a": 3.907, "c": 10.279}, "sites": [["Ta", "4a", 0, 0, 0], ["O", "4a", 0, 0, 0.2279], ["N", "4a", 0, 0, 0.8112]], "relaxed_in": "r²SCAN", "starting_structure": "a calculated one from the Alexandria database"}, "ground_state": {"method": "r²SCAN", "program": "our DFT code", "energy_above_hull_meV_per_atom": 74, "magnetic_order": "none"}, "notes_on_the_results": {"notes": ["The remaining notes are on the crystal's structure and ground state.", "The crystal lies 74 meV per atom above another structure of this formula, a measured one (COD 1525454) in space group P2_1/c."]}, "run_times": {"this_property": ["Our DFT code, r²SCAN single point with density of states (6 atoms, 7×7×7 k-mesh, 15×15×15 k-mesh for the density of states): 27 s on 4 vCPUs (AMD EPYC)."]}}